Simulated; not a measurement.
{"material": "amorphous Zr₅₉Si₄₁ oxide", "nominal_atomic_percent": {"O": 66.67, "Si": 13.67, "Zr": 19.67}, "how_its_cells_were_made": "The learned potential PET-MAD-S 1.6 cooled 6 melts of about 102 atoms (starting temperature 3800 to 4300 K) at 84 to 94 K/ps, with its pressure corrected to DFT's, to 45% of their starting temperature, and then to 300 K in a few ps. VASP, in r²SCAN+rVV10 without spin, then relaxed each glass's atoms and volume at 0 K. Springs kept the hot anions from pairing. So fast a quench leaves more disorder than a real glass has, and the composition may really crystallise or unmix.", "cell": "Number 3 of 6. One cell's values scatter about the glass's.", "atoms_in_the_cell": {"O": 68, "Si": 14, "Zr": 20}, "structure": {"method": "A learned potential's quench, last relaxed in r²SCAN+rVV10 by our DFT code.", "cubic_cell_side_angstrom": 10.924, "positions_angstrom": {"O": [[10.32, 5.24, 0.52], [4.17, 9.83, 10.9], [10.31, 10.46, 3.03], [6.44, 10.02, 5.41], [7.08, 10.1, 2.53], [4.26, 2.52, 3.51], [4.49, 4.9, 2.02], [4.51, 7.24, 10.55], [4.38, 7.33, 3.95], [5.0, 6.6, 8.0], [0.35, 7.78, 0.72], [0.56, 1.57, 2.03], [0.22, 8.23, 3.31], [10.58, 5.6, 3.93], [4.36, 9.99, 4.02], [6.45, 4.09, 5.59], [10.68, 8.54, 8.18], [5.62, 1.24, 5.92], [5.64, 8.29, 1.74], [7.65, 6.91, 0.38], [0.58, 1.61, 4.59], [8.93, 3.68, 4.77], [3.07, 1.14, 5.42], [6.75, 1.45, 3.82], [9.98, 3.51, 2.47], [10.27, 10.9, 6.63], [3.0, 8.19, 1.76], [4.91, 3.5, 10.17], [2.3, 10.45, 7.5], [1.44, 6.03, 10.01], [3.46, 8.62, 6.0], [4.41, 3.04, 7.49], [8.38, 5.95, 5.83], [8.6, 10.21, 8.46], [8.67, 0.21, 4.61], [0.75, 2.79, 10.4], [5.79, 1.09, 1.24], [6.8, 3.61, 0.84], [2.45, 6.56, 7.16], [1.84, 3.64, 3.32], [1.64, 5.5, 1.59], [8.53, 3.57, 10.01], [8.21, 5.36, 2.72], [6.66, 1.89, 9.48], [3.82, 4.89, 5.15], [6.74, 5.06, 9.65], [8.13, 7.56, 8.65], [2.65, 3.96, 9.08], [8.35, 3.88, 7.41], [8.41, 1.33, 1.82], [8.21, 8.12, 4.07], [10.88, 7.55, 5.73], [8.66, 8.6, 6.43], [6.71, 9.33, 10.3], [9.6, 1.78, 8.45], [3.75, 1.33, 9.51], [2.51, 8.4, 8.98], [7.85, 1.14, 6.67], [9.43, 9.67, 0.66], [6.26, 7.42, 5.61], [2.06, 10.49, 2.73], [1.39, 2.15, 7.83], [5.01, 10.35, 8.16], [10.74, 4.15, 8.45], [1.2, 10.54, 10.71], [2.01, 6.79, 4.31], [1.2, 9.73, 5.3], [2.87, 2.47, 1.28]], "Si": [[7.98, 4.38, 5.94], [3.93, 2.89, 9.0], [0.4, 6.96, 4.3], [7.88, 7.45, 5.53], [1.12, 3.29, 8.94], [9.05, 0.56, 7.56], [9.4, 4.62, 3.5], [6.99, 0.8, 2.32], [9.32, 3.37, 8.6], [0.69, 6.27, 0.48], [6.68, 3.42, 10.1], [7.13, 0.61, 5.27], [9.09, 8.69, 8.04], [4.3, 8.39, 0.82]], "Zr": [[4.39, 10.57, 6.2], [8.3, 5.07, 0.73], [0.89, 3.43, 1.34], [5.74, 0.14, 9.84], [10.02, 9.52, 4.77], [2.67, 10.4, 9.54], [4.76, 3.0, 1.55], [9.81, 1.49, 3.25], [6.41, 6.99, 9.47], [0.39, 9.65, 1.39], [2.32, 1.54, 3.29], [5.93, 8.71, 3.81], [4.77, 3.02, 5.5], [1.22, 0.87, 6.34], [7.75, 8.87, 0.98], [3.09, 6.5, 9.08], [2.7, 8.85, 3.75], [3.01, 5.25, 3.23], [4.26, 6.71, 5.99], [1.47, 8.43, 7.06]]}}, "density": {"method": "The volume that VASP's r²SCAN+rVV10 gave after the learned potential's quench.", "known_error": "It was 4% from the measured density (root mean square) in 45 oxide glasses and dense films.", "g_per_cm3": 4.21}, "thermal_conductivity": {"method": "Calculated by the harmonic theory of Allen and Feldman, in r²SCAN+rVV10 without spin, by our plane-wave PAW DFT code. That relaxed the cell's atoms again at its volume, to 0.003 eV/Å, and found its force constants by perturbation theory, at 500 eV and Γ. They were interpolated to 4×4×4 wavevectors, with the long-ranged forces of the Born charges. A mode's diffusivity sums its couplings to the others by the heat flux, and we gave that sum's delta function a Gaussian's standard deviation of 1.3 meV, which is four spacings of the lower half of the modes. The modes have Bose–Einstein statistics, and the structure is frozen at every temperature. Anharmonicity, the long free paths of sound waves, any electrons' heat and a film's interfaces are left out.", "known_error": "It usually reads low, and it failed its check on films. For about 55 bulk oxide glasses at room temperature, it gave a median 0.8 of the measured value, and 0.65 to 1.1 for eight in ten. About a quarter of those were measured as diffusivities, which we multiplied by our own heat capacities. For 19 oxide and nitride films the median was 0.8 too, but that range was 0.5 to 1.6, and it predicted the changes between one laboratory's films no better than assuming none. In–Zn and In–Ga–Zn oxides read 0.45 to 0.75, and no oxide of Hf or Zr could be checked. Other temperatures are nearly unchecked, and the cold values can be much lower still, as Si₃N₄'s was at 100 K.", "at_300_k_w_per_m_k": 0.852, "along_x_y_and_z_at_300_k_w_per_m_k": [0.941, 0.826, 0.789], "by_temperature_w_per_m_k": {"100 K": 0.408, "150 K": 0.578, "200 K": 0.699, "250 K": 0.787, "300 K": 0.852, "400 K": 0.937, "500 K": 0.987, "600 K": 1.02}}, "dielectric_response": {"method": "Perturbation theory in r²SCAN+rVV10 by our DFT code, on a shifted 2×2×2 mesh, with the ions' part from the harmonic modes at Γ. One soft mode can dominate that part in a cell.", "known_error": "These weren't themselves checked against measurements. In 356 oxide cells both constants were a median 2% above those of a method in VASP, whose static constant erred by about 25% against measured oxides. That one was 1.6 to 1.8 times too high for five of nine films with much La or Zr, and only 0.4 to 0.6 of the four highest measured constants, those of Nb₂O₅, SrTa₂O₆, LaLuO₃ and a bismuth borate.", "electronic_dielectric_constant": 3.61, "static_dielectric_constant": 14.1, "mean_born_charges_e": {"O": -2.19, "Si": 3.64, "Zr": 4.89}}, "run_times": ["r²SCAN+rVV10 relaxation, perturbation theory with a field and Allen–Feldman sums in our DFT code (102 atoms): 493 s on 16 vCPUs (AMD EPYC)."]}